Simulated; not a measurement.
{"defect": "N in place of O", "place": "1.4 Å into the amorphous SiO₂ from interface 2, Si₃N₄ under SiO₂", "stack": "SiO₂ on Si₃N₄", "series": ["N on the O site of amorphous SiO₂ in a stack of SiO₂ on Si₃N₄, by its depth at interface 2, Si₃N₄ under SiO₂"], "model": "The clean cell has 264 atoms and is 11.3 × 11.3 Å in the plane. It repeats 14 Å of amorphous Si₃N₄ and 12 Å of amorphous SiO₂, with no vacuum. The two glasses are one small, fully bonded network, of about 2.8 g/cm³ in the nitride and 2.3 in the oxide. 7% of the nitride's atoms are H, which its band edges and permittivity leave out. The cell is one of 48 networks that were annealed by switching bonds under a model of springs, with 11 H atoms on chosen sorts of site. The learned potential PET-MAD relaxed the lowest, and r²SCAN chose among eight for a low energy, a clean gap and a usual density. The cell was aged until 47 anneals and pushes with PET-MAD proposed nothing that r²SCAN put 0.01 eV lower. r²SCAN then relaxed its atoms and its period. A real interface has many local structures, and this is only one.", "method": "Plane-wave PAW DFT in our DFT code, with waves that fade out about a cutoff of 510 eV and end at 561, the one k-point (¼, ¼, ¼) and 0.01 eV of Gaussian smearing. The meta-GGA r²SCAN and the screened hybrid HSE06 each relaxed all the atoms, at a fixed lattice. The learned potential PET-MAD, which knows no charge, relaxed 48 starts near this site and proposed 14 forms. Rough neutral single points, and then the relaxed states' orbitals, suggested which charges could be stable with the Fermi level between about -1.6 and 5.1 eV on HSE06's scale below. No charge past ±4 was tried, nor past ±2 in a cell that differs from the clean one only by an O atom or an added H. r²SCAN relaxed the likeliest forms, and some that were built by rule, with the charge +2, +1, 0, −1, −2 or −3. In each charge that it held, it also relaxed any new form among the lowest two that another learned potential found from those forms and 32 or more distortions. That search had two rounds, whose starts and forms are counted together, repeats included. The second had more and other distortions, and handed up to twice as many forms to r²SCAN. HSE06 relaxed the lowest of them and further starts, with the charge +1, 0 or −1. Each charge's lowest state was then solved again, in every functional, with a free spin and a search for lower electronic states. A charge counts only if it stays at the defect. Its periodic images are removed by this study's own solution of Komsa and Pasquarello's model, with a Gaussian charge and a fitted dipole between layers of calculated permittivity, lined up at the far atoms. As a check, HSE06 relaxed each state again in a cell of twice the area, without that search. A layer's band edges are calculated apart, in the same functional on a k-mesh, and lined up by the potential at its inner atoms. They are the bulk material's, and lack a thin layer's confinement, though a monolayer's are those of the lone sheet. A crystal's have r²SCAN's shift from spin–orbit coupling, which nothing else has, and a glass's lie in the tails of its bands. No energy has vibrations or temperature.", "known_errors": "Against 10 measured levels of dangling bonds at Si and SiC under SiO₂, HSE06 was 0.58 eV off on average (28% of the gap). That failed our check, as it did no better between like cases than predicting no change. On Si its +1/0 levels were on average 0.31 eV too low (28%), and its 0/−1 levels 0.13 eV too high (12%). On SiC those of a C adatom over a second-layer C, which may not be the measured centre, were 2.01 eV too high (62%). Against 46 measured levels of main-group defects in bulk crystals, placed in the middle of such stacks' channels, HSE06 gave a value for 43, and was 0.13 eV off on average (7% of the gap). That missed our marks, but beat predicting no change between like cases. Against 24 measured levels of transition metals placed likewise, HSE06 was 0.18 eV off on average (13% of the gap). That passed our check. Against 9 measured levels in insulators, which are less surely assigned, HSE06 gave a value for 7, and was 0.54 eV off on average (8% of the insulator's calculated gap), mostly too low. That missed our marks, but beat predicting no change between like cases. Against 36 measured valence offsets at insulators, HSE06 was 0.73 eV off on average (36% of their size), mostly too low. That missed our marks, but beat predicting no change between like cases. HSE06's isotropic hyperfine couplings were a median of 22% from 9 measured ones. That missed our marks, but beat predicting no change between like cases. This stack's HSE06 barrier for holes from amorphous Si₃N₄ into amorphous SiO₂, as a mean over its interfaces, is 0.28 eV (11%) under one laboratory's measurement. At the nitride's K centre (a dangling bond on Si with three N behind it), HSE06 had the neutral's spin on that Si, as measured, at 6 of 6 sites, and the measured negative U at 2 of 6 sites (with no value at 1). The mean of its two levels was 1.22 eV too low (27% of the gap). This is no independent check. A 4×4 k-mesh moved r²SCAN's formation energies of seven defects by up to 0.03 eV (about 1%) in a stack on Si that is 12 Å wide, and a Si vacancy's by 0.18 eV (about 5%) in one of 11 Å. The search for forms had one round unless the method says two, and it can miss a lower one, above all in a glass. After one round, a harder search put some charge over 0.1 eV lower in r²SCAN in 18 of 70 random defects, by 0.55 eV on average (19% of those formation energies) and up to 1.3. After two, a third round did so in 8 of 50 others, by 0.47 eV on average (23% of those formation energies) and up to 1.0. A state with fewer than two unpaired electrons had our DFT code's light search for lower electronic states, and its standard one lowered none of 180 such states. In 139 defects, VASP's r²SCAN levels on the same structures differed by 0.02 eV on average (0.8% of the first layer's HSE06 gap).", "notes": ["The defect may have further levels in its own layer's wider gap, since a charge whose orbital lies in the bands of amorphous Si₃N₄ can't be kept on it here."], "conventions": "Edges, levels and orbitals count from each functional's own valence edge of amorphous Si₃N₄, where that layer comes nearest to the defect. A formation energy has the Fermi level there, and exchanges atoms with N₂ molecules and O₂ molecules. Atoms keep their numbers in the clean stack. The near atoms' places count from the defect's centre, with z across the layers. Each is at its periodic image nearest that, so a bond may cross the cell's edge. An IAO charge is an atom's charge in our DFT code's intrinsic atomic orbitals. A distortion includes any shift of whole layers against each other, which so small a cell can exaggerate.", "the_site_in_the_clean_stack_in_HSE06": {"atoms": [{"atom": "O238", "bonds_angstrom": ["Si 1.643", "Si 1.647"], "bond_angles_degrees": [115.7], "iao_charge": -0.89}]}, "band_edges_eV": {"HSE06": {"amorphous Si₃N₄": {"valence": 0.0, "conduction": 4.44}, "amorphous SiO₂": {"valence": -2.34, "conduction": 5.13}}, "HISS": {"amorphous Si₃N₄": {"valence": 0.0, "conduction": 5.27}, "amorphous SiO₂": {"valence": -2.55, "conduction": 5.99}}, "TASK": {"amorphous Si₃N₄": {"valence": 0.0, "conduction": 4.51}, "amorphous SiO₂": {"valence": -2.29, "conduction": 6.2}}, "r²SCAN": {"amorphous Si₃N₄": {"valence": 0.0, "conduction": 3.55}, "amorphous SiO₂": {"valence": -2.11, "conduction": 4.25}}}, "lowest held charges as the Fermi level rises through the gap of amorphous Si₃N₄": {"HSE06": ["+1", "0", "−1"], "HISS": ["+1", "0", "−1"], "TASK": ["0", "−1"], "r²SCAN": ["0", "−1"]}, "charge_transition_levels": [{"charges": "+1/0", "eV": {"HSE06": 0.21, "HISS": 0.5, "TASK": -0.66, "r²SCAN": -0.61}, "against amorphous Si₃N₄": {"in the gap": ["HSE06", "HISS"], "under the valence edge": ["TASK", "r²SCAN"]}, "in_HSE06": {"both_charges_can_be_the_lowest": true, "mass_weighted_distortion_angstrom_root_u": 9.7, "note": "The two charges differ in their bonds, so the distortion and any relaxation energy include that rebonding, which may have a barrier.", "from the edges of amorphous Si₃N₄, eV": {"over_valence": 0.21, "under_conduction": 4.23}, "from the edges of amorphous SiO₂, eV": {"over_valence": 2.55, "under_conduction": 4.92}, "at the fixed atoms of charge +1": {"vertical_level_eV": 4.33, "relaxation_energy_eV": 4.11}, "eV in a cell of twice the area": 0.15}}, {"charges": "0/−1", "eV": {"HSE06": 1.23, "HISS": 1.77, "TASK": 0.66, "r²SCAN": 0.65}, "against amorphous Si₃N₄": {"in the gap": ["HSE06", "HISS", "TASK", "r²SCAN"]}, "in_HSE06": {"both_charges_can_be_the_lowest": true, "mass_weighted_distortion_angstrom_root_u": 2.3, "from the edges of amorphous Si₃N₄, eV": {"over_valence": 1.23, "under_conduction": 3.21}, "from the edges of amorphous SiO₂, eV": {"over_valence": 3.57, "under_conduction": 3.9}, "at the fixed atoms of charge 0": {"vertical_level_eV": 2.46, "relaxation_energy_eV": 1.23}, "at the fixed atoms of charge −1": {"vertical_level_eV": 0.15, "relaxation_energy_eV": 1.08}, "eV in a cell of twice the area": 1.24}}], "U = E(q+1) + E(q−1) − 2E(q), in eV, by q": {"0": {"HSE06": 1.02, "HISS": 1.27, "TASK": 1.32, "r²SCAN": 1.26}}, "charge_states": [{"charge": "+1", "formation_energy_eV": {"HSE06": 4.84, "HISS": 4.68, "r²SCAN": 5.55}, "in_HSE06": {"net_spin_moment_mu_B": 0, "atoms": [{"atom": "N265", "bonds_angstrom": {"N20": 1.476, "Si153": 1.724, "Si180": 1.776}, "bond_angles_degrees": [107.5, 108.9, 123.5], "iao_charge": -0.72}, {"atom": "N20", "bonds_angstrom": {"N265": 1.476, "Si179": 1.71, "Si177": 1.727}, "bond_angles_degrees": [106.3, 114.6, 134.1], "iao_charge": -0.74, "iao_charge_in_the_clean_stack": -1.15}, {"atom": "Si153", "bonds_angstrom": {"O192": 1.598, "O231": 1.61, "N265": 1.724, "O204": 1.792}, "bond_angles_degrees": [104.2, 104.3, 105.0, 107.6, 116.9, 117.5], "iao_charge": 1.72, "iao_charge_in_the_clean_stack": 1.75}], "new_bonds_angstrom": {"N20–N265": 1.48, "Si153–O204": 1.79, "Si153–N265": 1.72, "Si180–N265": 1.78}, "broken_bonds_angstrom": {"N20–Si153": 2.58}, "largest_move_of_a_host_atom_angstrom": {"within 5 Å": 0.95, "beyond": 0.53}, "included_correction_for_periodic_images_eV": 0.16, "near_atoms_angstrom": {"N265": [-0.46, -0.18, 0.66], "Si180": [1.01, 0.48, 1.39], "Si153": [-0.58, -1.77, 0.03], "N20": [-1.58, 0.01, 1.61], "O204": [0.09, -2.06, -1.61], "N36": [2.38, 1.07, 0.51], "O191": [1.97, -0.19, -1.78], "O261": [1.48, -0.73, 2.36], "O228": [-2.4, 1.64, -0.22], "O192": [0.27, -2.74, 0.98], "O247": [-0.79, 1.84, -2.24], "N18": [0.62, 1.79, 2.4], "Si104": [1.03, -1.03, -2.72], "Si141": [-1.42, 2.66, -0.99], "O231": [-2.05, -2.43, -0.03], "Si179": [-2.5, 1.43, 1.36], "O205": [-0.33, 3.17, 0.11], "Si177": [-1.87, -0.48, 3.24]}}, "change of HSE06's formation energy in a cell of twice the area, eV": 0.06, "higher_forms_without_the_electronic_search": {"HSE06": [{"eV_higher": 0.5, "net_spin_moment_mu_B": 0, "new_bonds_angstrom": {"N20–N265": 1.6, "Si153–N265": 1.69, "Si180–N265": 1.76}}], "r²SCAN": [{"eV_higher": 0.14, "net_spin_moment_mu_B": 0, "new_bonds_angstrom": {"Si153–N265": 1.69, "Si180–N265": 1.7}}, {"eV_higher": 0.44, "net_spin_moment_mu_B": 0, "new_bonds_angstrom": {"N20–N265": 1.66, "Si153–N265": 1.69, "Si180–N265": 1.76}}, {"eV_higher": 2.08, "net_spin_moment_mu_B": 0, "new_bonds_angstrom": {"Si153–N265": 1.73, "Si180–N265": 1.81, "O192–N265": 1.7}}]}}, {"charge": "0", "formation_energy_eV": {"HSE06": 5.05, "HISS": 5.18, "r²SCAN": 4.94}, "in_HSE06": {"net_spin_moment_mu_B": 1, "atoms": [{"atom": "N265", "bonds_angstrom": {"Si153": 1.714, "Si180": 1.735}, "bond_angles_degrees": [112.7], "iao_charge": -0.78}], "new_bonds_angstrom": {"Si153–N265": 1.71, "Si180–N265": 1.73}, "largest_move_of_a_host_atom_angstrom": {"within 5 Å": 0.12, "beyond": 0.09}, "hirshfeld_spins": {"N265": 0.71}, "hyperfine_couplings_MHz": [{"atom": "N265", "isotope": "N-14", "isotropic": 27.8, "principal_values": [-10.9, -10.7, 105.1]}, {"atom": "Si153", "isotope": "Si-29", "isotropic": 38.7, "principal_values": [35.4, 39.5, 41.1]}, {"atom": "N20", "isotope": "N-14", "isotropic": 20.9, "principal_values": [15.0, 15.1, 32.5]}, {"atom": "Si180", "isotope": "Si-29", "isotropic": 26.6, "principal_values": [24.2, 27.5, 28.0]}], "localised_orbitals": [{"eV": 1.83, "spin": "down", "filling": 0.0, "share_on_the_near_atoms": 0.95, "largest_shares": {"N265": 0.67}}], "included_correction_for_periodic_images_eV": 0.0, "near_atoms_angstrom": {"N265": [0.0, 0.0, 0.0], "Si153": [-1.06, -1.21, 0.59], "Si180": [1.15, 0.52, 1.19], "N20": [-1.73, -0.14, 1.76], "O192": [-0.19, -2.44, 1.2], "O261": [1.48, -0.69, 2.24], "O228": [-2.33, 1.53, -0.18], "N36": [2.58, 1.12, 0.45], "O204": [0.41, -2.13, -1.96], "O191": [2.2, -0.15, -1.93], "N18": [0.68, 1.78, 2.27], "O247": [-0.73, 1.84, -2.27], "O231": [-2.18, -2.12, -0.17], "Si141": [-1.39, 2.56, -1.0], "Si179": [-2.48, 1.34, 1.41], "O205": [-0.35, 3.18, 0.1], "Si104": [1.25, -1.05, -2.85]}}, "change of HSE06's formation energy in a cell of twice the area, eV": 0.0}, {"charge": "−1", "formation_energy_eV": {"HSE06": 6.29, "HISS": 6.95, "r²SCAN": 5.59}, "in_HSE06": {"net_spin_moment_mu_B": 0, "atoms": [{"atom": "N265", "bonds_angstrom": {"Si153": 1.645, "Si180": 1.647}, "bond_angles_degrees": [109.3], "iao_charge": -1.19}], "new_bonds_angstrom": {"Si153–N265": 1.65, "Si180–N265": 1.65}, "largest_move_of_a_host_atom_angstrom": {"within 5 Å": 0.12, "beyond": 0.07}, "localised_orbitals": [{"eV": 0.15, "spin": "both", "filling": 1.0, "share_on_the_near_atoms": 0.8, "largest_shares": {"N265": 0.5, "N20": 0.08}}, {"eV": 0.82, "spin": "both", "filling": 1.0, "share_on_the_near_atoms": 0.93, "largest_shares": {"N265": 0.63}}], "included_correction_for_periodic_images_eV": 0.17, "near_atoms_angstrom": {"N265": [0.09, -0.03, -0.12], "Si153": [-0.98, -1.1, 0.53], "Si180": [1.1, 0.51, 1.06], "N20": [-1.78, -0.14, 1.77], "O192": [-0.25, -2.42, 1.21], "O261": [1.47, -0.64, 2.22], "O228": [-2.37, 1.55, -0.17], "N36": [2.59, 1.14, 0.43], "N18": [0.69, 1.79, 2.22], "O231": [-2.12, -2.05, -0.23], "O204": [0.5, -2.19, -1.99], "O247": [-0.74, 1.87, -2.28], "Si141": [-1.4, 2.56, -0.99], "O191": [2.34, -0.14, -2.02], "Si179": [-2.49, 1.33, 1.42], "O205": [-0.37, 3.21, 0.1], "Si104": [1.29, -1.05, -2.82]}}, "change of HSE06's formation energy in a cell of twice the area, eV": 0.01}], "to_add_to_HSE06's_formation_energies_eV": {"with N from amorphous Si₃N₄ that is in equilibrium with the element Si": 1.57, "with O from amorphous SiO₂ that is in equilibrium with the element Si": -4.29}, "charges_tried_and_not_held": {"r²SCAN": {"+2": "a hole lay in the stack's own filled states, wholly or in part", "−2": "the charge or a change of bonds went elsewhere in the stack", "−3": "the charge or a change of bonds went elsewhere in the stack"}}, "agreement_of_the_functionals": {"formation_energies_of_one_sign": "3 of 3"}, "run_times": ["r²SCAN relaxation in our DFT code, 11 runs (264 atoms): 37 to 577 s each on 16 vCPUs (AMD EPYC, Intel Xeon).", "search of the defect's forms with the learned potential PET-MAD, 2 runs (264 atoms): 192 to 244 s each on 16 vCPUs (AMD EPYC).", "r²SCAN single point with a search for lower states in our DFT code, 2 runs (264 atoms): 89 to 219 s each on 16 vCPUs (AMD EPYC, Intel Xeon).", "r²SCAN rough single points on the proposed forms in our DFT code, 2 runs (264 atoms): 84 to 245 s each on 16 vCPUs (AMD EPYC 9755, Intel Xeon 6975P-C).", "relaxations with a learned potential, and not DFT, 6 runs (264 atoms): 7 to 16 s each on one shared H100.", "r²SCAN single point with a search for lower states in our DFT code, 4 runs (264 atoms): 11 to 22 s each on one H100.", "r²SCAN relaxation in our DFT code, 13 runs (264 atoms): 11 to 18 s each on one H100.", "HSE06 relaxation in our DFT code (264 atoms): 22 s on one H200.", "HSE06 single point with a search for lower states in our DFT code (264 atoms): 29 s on one H200.", "HSE06 relaxation in our DFT code, 4 runs (264 atoms): 294 to 1,633 s each on 16 vCPUs (AMD EPYC, Intel Xeon).", "HSE06 single point with a search for lower states in our DFT code, 6 runs (264 atoms): 29 to 66 s each on one H100.", "HISS single point with a search for lower states in our DFT code, 3 runs (264 atoms): 43 to 51 s each on one H100.", "HISS single point with a search for lower states in our DFT code (264 atoms): 62 s on one H200.", "TASK single point with a search for lower states in our DFT code, 3 runs (264 atoms): 11 to 13 s each on one H100.", "TASK single point with a search for lower states in our DFT code (264 atoms): 92 s on 16 vCPUs (AMD EPYC).", "HSE06 relaxation in our DFT code (528 atoms): 490 s on 60 vCPUs (Intel Xeon).", "HSE06 relaxation in our DFT code, 3 runs (528 atoms): 30 to 61 s each on one H100."]}